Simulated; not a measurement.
{"formula": "Cs2O", "space_group": "R-3m", "property": "point defect", "of": {"defect": "F on O's site"}, "method": {"name": "r²SCAN+rVV10 supercell at one k-point, searched from several starting structures in PBEsol, corrected for its size, and set against HSE06's band edges", "program": "VASP 6.6.1, with our DFT code for the band edges and the permittivity, and pydefect 0.10.1 for the correction"}, "notes": ["Charges from +1 to −1 were calculated, in a supercell of 48 atoms whose images lie 11.5 Å apart. There, at one mean-value k-point, away from Γ, VASP relaxed ten defect structures with PBEsol, and then, with r²SCAN+rVV10, the best at each charge that the defect held. A relaxation stops, often at its first step in the second functional, once it is predicted to gain under 4 meV more in the first or 8 meV in the second, and that gain is counted. One that runs out of steps may have up to 50 meV left. The size correction (after Kumagai and Oba) uses a static permittivity of 5.5 to 13.6 by axis.", "Only the nearest neighbours are listed, so longer bonds may be left out.", "The remaining notes are on the crystal's structure and ground state.", "The gap in r²SCAN+rVV10 is typically 20 to 30% too narrow, by our tests."], "caution": "Some of these results are doubtful; see the notes after them.", "structure": {"cell": {"a": 4.132, "c": 19.421}, "sites": [["Cs", "6c", 0, 0, 0.2553], ["O", "3a", 0, 0, 0]], "relaxed_in": "r²SCAN+rVV10", "starting_structure": "a measured one from the Crystallography Open Database"}, "values": {"host_band_gap_eV": 2.26, "stable_charges": [1, 0], "transition_levels": [{"charges": "+1/0", "above_valence_band_eV": 2.21, "below_conduction_band_eV": 0.05, "kind": "shallow donor"}], "formation_energy_with_fermi_level_at_valence_band_top_eV": {"+1": -1.68, "0": 0.53}, "formation_energy_with_fermi_level_in_mid_gap_eV": -0.55, "growth_for_these_energies": {"favours_the_defect": "most", "chemical_potentials_from_elements_at_0_K_eV": {"F": -5.73, "O": -3.37}, "in_equilibrium_with": ["solid Cs₆O₂F (structure by analogy)"]}}, "ground_state": {"method": "r²SCAN+rVV10", "program": "our DFT code", "energy_above_hull_meV_per_atom": 0, "magnetic_order": "none"}, "notes_on_the_results": {"notes": ["Aligned by the mean electrostatic potential, HSE06's valence-band top lies 0.58 eV below r²SCAN+rVV10's, and its conduction-band bottom 0.12 eV above r²SCAN+rVV10's, whose gap is 1.57 eV with the supercell's settings. Unless it is said below, a deep level stays put while those edges move, so its depth changes by that edge's shift.", "The level (+1/0) is shallow: no deeper state of its electron was found by a search that began in PBEsol, and a hydrogen-like model with a calculated band mass of 0.37 free-electron masses binds it by roughly 0.05 eV.", "At a charge of +1, it has 6 Cs at 2.91 Å, where O had 6 Cs at 2.83 Å.", "At a charge of −1 the extra electrons spread widely from each of the search's usual starting structures that settled in PBEsol, whose conduction band lies too low. So four distorted starting structures were relaxed again at a k-point where that band lies 0.85 eV higher. None gave a settled structure with those electrons localised in the gap. A DX centre isn't ruled out.", "F₂ and O₂ are taken as no richer than at 1000 K and 1 bar, and all else is at 0 K. With the Fermi level less than 1.68 eV above the valence-band top its energy is below zero, so it would form until it had pushed the Fermi level back."], "on_the_method": {"known_error": "Twenty donors' levels were 0.15 eV from measured ones on average, but the seven deeper than 0.1 eV were 0.4 off and the worst 1.4; formation energies were 0.5 eV off for Schottky and Frenkel pairs, nearly all in halides, and a like calculation of neutral oxygen vacancies was 0.8 eV off."}}, "run_times": {"this_property": ["Our DFT code, r²SCAN single point, 2 runs (3 atoms): 4 s (108 k-points) and 6 s (500 k-points) on 4 vCPUs (AMD EPYC).", "Our DFT code, r²SCAN single point with band energies, 3 runs (3 atoms, 108 k-points): from 4 s (bands at 11 k-points) to 5 s (bands at 19 k-points) on 4 vCPUs (AMD EPYC), summing to 14 s.", "Our DFT code, HSE06 single point with band energies (3 atoms, 108 k-points, bands at 1 k-point): 6 s on 16 vCPUs (AMD EPYC).", "Our DFT code, r²SCAN single point with band energies (3 atoms, 196 k-points, bands at 4 k-points): 3 s on 4 vCPUs (AMD EPYC 9R45).", "Our DFT code, r²SCAN DFPT Γ-point phonons, permittivity and Born charges with their ground state (3 atoms, 196 k-points, further k-points of its own for the field's response): 29 s on 4 vCPUs (Intel Xeon Platinum 8488C).", "pydefect, finite-size charge corrections, 9 runs: 2 to 3 s each on 4 vCPUs (Intel Xeon), summing to 19 s.", "Its runs, timed or not, include those on the perfect crystal, and any on an element, but not those behind its hull of competing phases."]}}